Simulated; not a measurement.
{"formula": "V10Ge3Si3", "space_group": "Fmm2", "property": "Bader charges", "method": {"name": "r²SCAN, with Bader's analysis of the density", "program": "our DFT code", "known_error": "In our tests on over 100 crystals, our DFT code's and VASP's mean charges of an element differed by 0.01 e in the median, and by about 0.3 e at most, in perchlorates, where our DFT code's match a calculation with all the electrons."}, "notes": ["Sites are numbered by element in the order of the structure's list, and are given only where an element's atoms differ by 0.05 e or more.", "A Bader charge is not an oxidation state: in a salt it's usually smaller, and in an alloy it also counts how the atoms share the space.", "Our own script averages the atoms' charges, and gives any maximum of the density on a bond between two like atoms of a non-metal or metalloid to those atoms.", "Electrons between the atoms, as in an electride, count as an atom's unless the density has a maximum there."], "caution": "The crystal's structure or ground state is in some doubt; see the notes after the results.", "values": {"mean_charges_e": {"V": 0.75, "Ge": -1.14, "Si": -1.35}, "charges_of_unlike_sites_e": {"V1": 0.76, "V2": 0.76, "V3": 0.77, "V4": 0.77, "V5": 0.68, "Ge1": -1.29, "Ge2": -1.07}, "mean_basin_volumes_Å3": {"V": 10.9, "Ge": 17.2, "Si": 17.7}}, "structure": {"cell": {"a": 4.781, "b": 13.345, "c": 13.398}, "sites": [["V", "8c", 0, 0.0977, 0], ["V", "8c", 0, 0.098, 0.3444], ["V", "8c", 0, 0.1737, 0.5745], ["V", "8c", 0, 0.1756, 0.7674], ["V", "8d", 0.248, 0, 0.1688], ["Ge", "4a", 0, 0, 0.8361], ["Ge", "8b", 0.25, 0.25, 0.4214], ["Si", "4a", 0, 0, 0.5057], ["Si", "8c", 0, 0.165, 0.1715]], "relaxed_in": "r²SCAN", "starting_structure": "a calculated one from the Materials Project"}, "ground_state": {"method": "r²SCAN", "program": "our DFT code", "energy_above_hull_meV_per_atom": 37, "magnetic_order": "antiferromagnetic"}, "notes_on_the_results": {"notes": ["The remaining notes are on the crystal's structure and ground state.", "Learned potentials relaxed some other structures of this formula and put them higher, and DFT didn't calculate them, so one may still be lower.", "Only some starts reach its moments, and DFT often gives such a metal moments that the real one lacks, so this one's may not be real."]}, "run_times": {"this_property": ["Our DFT code, r²SCAN single point with Bader charges (16 atoms, 648 k-points, spin-polarised): 6.1 min on 16 vCPUs (AMD EPYC)."]}}